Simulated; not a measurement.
{"formula": "Sc12Fe6Zn", "space_group": "Im-3", "property": "magnetic ground state among collinear orders", "method": {"name": "r²SCAN", "program": "dft", "known_error": "On metals of V to Ni other than oxides and halides in our tests, it told rightly whether a magnet has a net moment or is an antiferromagnet in 82 of 96, made strong magnets' net moments 14% too large on average, and gave moments to 13 of 22 that have no magnetic order. Its competing phases and elements may have used any of our builds. Put on one zero, their energies agreed within 0.13 meV per atom in nine of ten, but about one magnetic run in fifty ended in another state."}, "notes": ["The moments are spins alone, and a site's is that within a sphere whose radius is about 0.4 of its atom's shortest bond.", "Moments that are too large can reverse the polarisation's sign, as they do in iron.", "r²SCAN puts the magnetic metals Cr, Fe and Co too low in energy beside many of their compounds, so one that has been made can seem unstable, most of all where that element is among its competing phases.", "In our tests r²SCAN made most magnetic metals' net moments too large, a few by over half. A weak moment can be several times too large, and even a large one may not be real."], "caution": "Some of these results are doubtful; see the notes after them.", "structure": {"cell": {"a": 9.041}, "sites": [["Sc", "24g", 0, 0.1916, 0.2897], ["Fe", "12e", 0.1192, 0, 0.5], ["Zn", "2a", 0, 0, 0]], "relaxed_in": "r²SCAN", "starting_structure": "a guess, made by putting other elements into a known structure and scaling its cell"}, "values": {"magnetic_order": "ferromagnetic", "kind_of_order_is_decided_in_this_method": true, "net_moment_μB_per_formula_unit": 8.5, "magnetisation_T": 0.27, "site_moments_μB": {"Sc": -0.17, "Fe": 2.11}, "spin_polarisation_at_fermi_level_percent": -18, "list_of_orders": [{"order": "parallel spins", "energy_meV_per_magnetic_atom": 0}, {"order": "spins opposed in none of the Fe–Fe pairs at 2.16 Å, 1/3 at 3.61 Å and all at 6.82 Å", "energy_meV_per_magnetic_atom": 50}, {"order": "spins opposed in 1/6 of the Fe–Fe pairs at 2.16 Å, 1/4 at 3.61 Å and 7/12 at 6.82 Å", "energy_meV_per_magnetic_atom": 63}, {"order": "spins opposed in none of the Fe–Fe pairs at 2.16 Å, 2/3 at 3.61 Å and none at 6.82 Å", "energy_meV_per_magnetic_atom": 78}, {"order": "spins opposed in all of the Fe–Fe pairs at 2.16 Å, half at 3.61 Å and none at 6.82 Å", "energy_meV_per_magnetic_atom": 204}]}, "ground_state": {"method": "r²SCAN", "program": "dft", "energy_above_hull_meV_per_atom": 128}, "notes_on_the_results": {"notes": ["By their coarse meshes of k-points, the list's energies can be several meV off.", "The polarisation is averaged over about 0.1 eV, and is negative since it favours the minority spin.", "This is the lowest state found from 13 collinear starts. The list's distances and energies, per Fe, are from rougher runs with fewer k-points, on the structure relaxed from parallel spins. With the two compared states relaxed and with the full k-points, the best other state lies 47 meV per Fe higher. The list leaves out further states, from +104 up."]}}